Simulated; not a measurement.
{"material": "C2/m TaTe₂(20-1) on P6₃/mmc Ru(10-11)", "family": "joints between two conductors", "design": {"substrate": "Ru", "film": "TaTe2", "fit": 1}, "method": "One abrupt interface between two stoichiometric slabs in vacuum, at 0 K, with the film strained to the substrate. Each crystal was relaxed beforehand in r²SCAN+rVV10 in VASP. The learned potential PET-MAD ranked its faces and endings, and with D3 chose the arrangement, and but for a ferromagnet set the film's thinning and inner displacements and each slab's far face, which DFT holds as they are. r²SCAN+rVV10 in our DFT code (PAW, 480 eV, dipole correction) relaxed up to 6 Å on each side of the interface, and the same atoms of each slab alone, for up to three pairs of endings. The values are those of the pair with the highest work of separation less what its two cuts cost in the potential.", "check_against_measurements": {"summary": "The works were compared with published values for 30 pairs. The 6 pairs of solid elements, whose values rest on estimated surface energies, were 0.27 J/m² off (root mean square), but the 24 of a metal on a carbide, nitride or boride, mostly measured as liquid drops and then raised by 28% (the median by which the solid metals' calculated surface energies exceed their liquids' measured surface tensions), were 1.3 J/m² too high on average, and their differences hardly beat predicting none (1.15 against 1.26 J/m²). The work functions of 41 faces, nearly all of elements, were 0.31 eV off, and 0.11 eV too low on average. Works between other compounds, and the distance, are unchecked. About a fifth of the library was added after this comparison: most of its magnets, ordered alloys and semimetals, every crystal of over 24 atoms, and those with Pr, Nd or a noble gas.", "properties": {"work of separation": {"bar": "missed, with an error in a change of 1.18 J/m², against a bar of 0.45 and 1.44 for predicting no change", "least_change_taken_as_resolved": "1.45 J/m²"}, "contact potential": {"bar": "missed, with an error in a change of 0.41 eV, against a bar of 0.30 and 0.82 for predicting no change", "least_change_taken_as_resolved": "0.45 eV"}}}, "warnings": ["Nothing tests whether the two crystals would react, or whether this interface could be grown. Other faces, endings or oxygen contents can give very different values."], "substrate": {"formula": "Ru", "space_group": "P6_3/mmc", "lattice_lengths_A": [2.699, 2.699, 4.267], "face": "(10-11)", "cells_in_the_ending": 1, "outer_planes_before_relaxing": "Ru, Ru at 0.3 Å, Ru at 2.1 Å, Ru at 2.4 Å", "bare_work_function_eV": 5.04}, "film": {"formula": "TaTe2", "space_group": "C2/m", "lattice_lengths_A": [14.91, 3.671, 9.456], "face": "(20-1)", "cells_in_the_ending": 1, "outer_planes_before_relaxing": "Te₂, Te at 0.6 Å, Ta₃ at 2.0 Å", "bare_work_function_eV": 4.96}, "fit": "3 cells of TaTe₂(20-1) on 8 of Ru(10-11), with [010] along [1-210], in 105.1 Å² and 150 atoms; the film is strained by +0.6% and −2.0% in the plane and +0.9% along its normal", "values": {"work_of_separation_J_per_m2": 1.9, "shortest_distance_across_A": 2.56, "contact_potential_eV": -0.07}, "standard_errors": {}, "definitions": {"work_of_separation_J_per_m2": "The energy to part the interface into two relaxed slabs, with the film still strained.", "shortest_distance_across_A": "The shortest distance between an atom of the substrate and one of the film.", "contact_potential_eV": "The film's work function less the substrate's, on the bare faces that join."}, "search": ["the learned potential PET-MAD, with D3's dispersion, relaxed 32 placings, and has a work of separation of 2.10 J/m² for this one", "Ru ends, before relaxing and in one cell of its face, in Ru, Ru at 0.3 Å, Ru at 2.1 Å, Ru at 2.4 Å", "TaTe₂ ends, before relaxing and in one cell of its face, in Te₂, Te at 0.6 Å, Ta₃ at 2.0 Å"], "other_endings": [], "bonding": "shortest distance across 2.56 Å (Te–Ru, the film's atom first); contacts within 1.17 times their covalent radii and 0.7 Å of both atoms' shortest: Te–Ru 20.9 per nm² at 2.56–3.28 Å", "structure": {"cell_A": [[10.797, 0.0, 0.0], [-5.398, 9.731, 0.0], [0.0, 0.0, 38.4]], "symbols": "Ru Ru Ru Ru Ru Ru Ru Ru Ru Ru Ru Ru Ru Ru Ru Ru Ru Ru Ru Ru Ru Ru Ru Ru Ru Ru Ru Ru Ru Ru Ru Ru Ru Ru Ru Ru Ru Ru Ru Ru Ru Ru Ru Ru Ru Ru Ru Ru Ru Ru Ru Ru Ru Ru Ru Ru Ru Ru Ru Ru Ru Ru Ru Ru Ru Ru Ru Ru Ru Ru Ru Ru Ru Ru Ru Ru Ru Ru Ru Ru Ru Ru Ru Ru Ru Ru Ru Ru Ru Ru Ru Ru Ru Ru Ru Ru Te Te Te Ta Ta Ta Te Te Te Te Te Te Ta Ta Ta Te Te Te Te Te Te Ta Ta Ta Te Te Te Te Te Te Ta Ta Ta Te Te Te Te Te Te Ta Ta Ta Te Te Te Te Te Te Ta Ta Ta Te Te Te", "substrate_atoms": 96, "positions_from_the_learned_potential_A": [[-0.0, 4.69, 7.54], [1.35, 2.47, 7.82], [-0.0, 0.92, 9.5], [-0.0, 3.54, 9.8], [1.35, 2.06, 11.55], [1.35, 4.68, 11.89], [0.0, 3.17, 13.58], [1.35, 0.93, 13.91], [1.35, 4.32, 15.64], [0.01, 2.08, 15.99], [1.35, 0.47, 17.63], [1.33, 3.14, 18.0], [-1.35, 9.56, 7.54], [-0.0, 7.34, 7.82], [-1.35, 5.78, 9.5], [-1.35, 8.41, 9.8], [-0.0, 6.92, 11.55], [-0.0, 9.54, 11.89], [-1.35, 8.03, 13.56], [0.0, 5.79, 13.91], [-0.01, 9.19, 15.64], [-1.35, 6.95, 15.96], [0.0, 5.4, 17.62], [-0.01, 7.99, 17.94], [2.7, 4.69, 7.54], [4.05, 2.47, 7.82], [2.7, 0.92, 9.5], [2.7, 3.54, 9.8], [4.05, 2.06, 11.55], [4.05, 4.68, 11.89], [2.7, 3.17, 13.59], [4.05, 0.93, 13.91], [4.05, 4.32, 15.65], [2.71, 2.08, 16.03], [4.05, 0.47, 17.65], [4.07, 3.13, 18.02], [1.35, 9.56, 7.54], [2.7, 7.34, 7.82], [1.35, 5.78, 9.5], [1.35, 8.41, 9.8], [2.7, 6.92, 11.55], [2.7, 9.54, 11.89], [1.35, 8.04, 13.57], [2.7, 5.79, 13.91], [2.7, 9.18, 15.69], [1.35, 6.94, 15.98], [2.7, 5.39, 17.6], [2.7, 7.96, 18.03], [5.4, 4.69, 7.54], [6.75, 2.47, 7.82], [5.4, 0.92, 9.5], [5.4, 3.54, 9.8], [6.75, 2.06, 11.55], [6.75, 4.68, 11.89], [5.4, 3.17, 13.58], [6.75, 0.92, 13.91], [6.75, 4.33, 15.64], [5.39, 2.08, 16.0], [6.75, 0.48, 17.62], [6.76, 3.15, 17.93], [4.05, 9.56, 7.54], [5.4, 7.34, 7.82], [4.05, 5.78, 9.5], [4.05, 8.41, 9.8], [5.4, 6.92, 11.55], [5.4, 9.54, 11.89], [4.05, 8.04, 13.57], [5.4, 5.79, 13.91], [5.41, 9.19, 15.64], [4.05, 6.94, 15.98], [5.4, 5.4, 17.62], [5.41, 7.99, 17.94], [8.1, 4.69, 7.54], [-1.35, 2.47, 7.82], [8.1, 0.92, 9.5], [8.1, 3.54, 9.8], [9.45, 2.06, 11.55], [-1.35, 4.68, 11.89], [8.1, 3.17, 13.58], [9.44, 0.92, 13.91], [-1.35, 4.33, 15.64], [8.1, 2.07, 15.97], [9.45, 0.48, 17.62], [-1.36, 3.15, 17.92], [-4.05, 9.56, 7.54], [-2.7, 7.34, 7.82], [6.75, 5.78, 9.5], [-4.05, 8.41, 9.8], [-2.7, 6.92, 11.55], [-2.7, 9.54, 11.89], [-4.05, 8.04, 13.56], [-2.7, 5.79, 13.9], [-2.69, 9.19, 15.64], [6.76, 6.95, 15.96], [-2.7, 5.41, 17.61], [-2.69, 7.97, 17.97], [-0.94, 2.37, 30.86], [-4.53, 9.0, 30.8], [4.46, 5.65, 30.35], [0.86, 3.06, 28.93], [9.86, 0.29, 28.86], [6.26, 7.22, 28.81], [6.26, 4.64, 27.43], [0.86, 1.27, 26.93], [4.46, 7.93, 26.88], [4.42, 5.62, 24.05], [-0.93, 2.59, 23.98], [-4.65, 8.94, 23.48], [6.11, 6.39, 22.07], [8.09, 3.47, 22.03], [9.75, 0.86, 21.91], [4.43, 8.02, 20.45], [6.22, 4.65, 20.06], [0.87, 1.43, 20.04], [6.26, 2.37, 30.86], [2.66, 9.0, 30.8], [0.86, 5.65, 30.35], [8.06, 3.06, 28.93], [6.26, 0.29, 28.86], [2.66, 7.22, 28.81], [2.66, 4.64, 27.43], [8.06, 1.27, 26.93], [0.86, 7.93, 26.88], [0.9, 5.64, 24.02], [6.26, 2.59, 23.94], [2.69, 8.92, 23.44], [2.69, 6.36, 22.05], [4.43, 3.64, 22.04], [6.48, 0.85, 21.91], [0.92, 8.02, 20.46], [2.65, 4.56, 20.05], [8.08, 1.54, 19.77], [2.66, 2.37, 30.86], [-0.94, 9.0, 30.8], [-2.74, 5.65, 30.35], [4.46, 3.06, 28.93], [2.66, 0.29, 28.86], [-0.94, 7.22, 28.81], [-0.94, 4.64, 27.43], [4.46, 1.27, 26.93], [-2.74, 7.93, 26.88], [-2.74, 5.68, 23.89], [2.66, 2.59, 24.0], [-0.86, 9.01, 23.39], [-0.81, 6.42, 22.07], [0.87, 3.58, 22.05], [2.54, 0.78, 22.05], [-2.76, 7.94, 20.63], [-0.9, 4.69, 20.05], [4.42, 1.39, 20.15]], "relaxed_positions_A": [[-0.0, 4.69, 7.54], [1.35, 2.47, 7.82], [-0.0, 0.92, 9.5], [-0.0, 3.54, 9.8], [1.35, 2.06, 11.55], [1.35, 4.68, 11.89], [0.0, 3.18, 13.58], [1.35, 0.95, 13.92], [1.35, 4.33, 15.64], [-0.0, 2.1, 15.98], [1.34, 0.53, 17.61], [1.33, 3.18, 18.01], [-1.35, 9.56, 7.54], [-0.0, 7.34, 7.82], [-1.35, 5.78, 9.5], [-1.35, 8.41, 9.8], [-0.0, 6.92, 11.55], [-0.0, 9.54, 11.89], [-1.35, 8.05, 13.57], [0.0, 5.81, 13.92], [-0.01, 9.22, 15.65], [-1.34, 6.97, 15.98], [-0.01, 5.44, 17.61], [0.02, 8.03, 17.94], [2.7, 4.69, 7.54], [4.05, 2.47, 7.82], [2.7, 0.92, 9.5], [2.7, 3.54, 9.8], [4.05, 2.06, 11.55], [4.05, 4.68, 11.89], [2.7, 3.18, 13.59], [4.05, 0.96, 13.92], [4.05, 4.34, 15.64], [2.7, 2.1, 16.03], [4.06, 0.54, 17.64], [4.08, 3.19, 18.01], [1.35, 9.56, 7.54], [2.7, 7.34, 7.82], [1.35, 5.78, 9.5], [1.35, 8.41, 9.8], [2.7, 6.92, 11.55], [2.7, 9.54, 11.89], [1.35, 8.05, 13.57], [2.7, 5.81, 13.92], [2.7, 9.21, 15.67], [1.35, 6.97, 15.98], [2.71, 5.43, 17.57], [2.71, 8.02, 17.98], [5.4, 4.69, 7.54], [6.75, 2.47, 7.82], [5.4, 0.92, 9.5], [5.4, 3.54, 9.8], [6.75, 2.06, 11.55], [6.75, 4.68, 11.89], [5.4, 3.19, 13.58], [6.75, 0.94, 13.92], [6.74, 4.36, 15.64], [5.39, 2.1, 15.99], [6.75, 0.54, 17.63], [6.78, 3.21, 17.92], [4.05, 9.56, 7.54], [5.4, 7.34, 7.82], [4.05, 5.78, 9.5], [4.05, 8.41, 9.8], [5.4, 6.92, 11.55], [5.4, 9.54, 11.89], [4.04, 8.05, 13.57], [5.4, 5.81, 13.92], [5.4, 9.21, 15.65], [4.06, 6.96, 15.99], [5.41, 5.43, 17.63], [5.4, 8.02, 17.95], [8.1, 4.69, 7.54], [-1.35, 2.47, 7.82], [8.1, 0.92, 9.5], [8.1, 3.54, 9.8], [9.45, 2.06, 11.55], [-1.35, 4.68, 11.89], [8.1, 3.18, 13.57], [9.45, 0.94, 13.92], [-1.35, 4.35, 15.63], [8.09, 2.11, 15.97], [9.45, 0.54, 17.63], [-1.37, 3.2, 17.91], [-4.05, 9.56, 7.54], [-2.7, 7.34, 7.82], [6.75, 5.78, 9.5], [-4.05, 8.41, 9.8], [-2.7, 6.92, 11.55], [-2.7, 9.54, 11.89], [-4.05, 8.05, 13.57], [-2.7, 5.8, 13.91], [-2.7, 9.21, 15.65], [6.75, 6.98, 15.99], [-2.69, 5.46, 17.62], [-2.68, 8.02, 17.99], [-0.93, 2.47, 30.89], [-4.53, 9.1, 30.83], [4.46, 5.75, 30.37], [0.86, 3.16, 28.95], [9.86, 0.39, 28.89], [6.26, 7.32, 28.84], [6.26, 4.74, 27.45], [0.87, 1.37, 26.95], [4.46, 8.03, 26.91], [4.4, 5.58, 24.04], [-0.89, 2.51, 24.02], [-4.61, 8.89, 23.52], [6.18, 6.35, 22.14], [8.34, 3.47, 22.02], [9.81, 0.8, 21.94], [4.45, 7.97, 20.49], [6.21, 4.59, 20.16], [0.89, 1.37, 20.05], [6.26, 2.47, 30.89], [2.67, 9.1, 30.83], [0.86, 5.75, 30.37], [8.06, 3.16, 28.95], [6.26, 0.39, 28.89], [2.66, 7.32, 28.84], [2.66, 4.74, 27.45], [8.06, 1.37, 26.95], [0.86, 8.03, 26.91], [0.88, 5.59, 24.08], [6.26, 2.63, 23.79], [2.68, 8.87, 23.46], [2.61, 6.3, 22.07], [4.13, 3.58, 22.02], [6.46, 0.77, 21.92], [0.86, 7.97, 20.48], [2.61, 4.6, 19.99], [8.1, 1.48, 19.84], [2.66, 2.47, 30.89], [-0.93, 9.1, 30.83], [-2.74, 5.75, 30.37], [4.46, 3.16, 28.95], [2.66, 0.39, 28.89], [-0.94, 7.32, 28.84], [-0.94, 4.74, 27.45], [4.47, 1.37, 26.95], [-2.74, 8.03, 26.91], [-2.72, 5.61, 23.98], [2.63, 2.51, 24.08], [-0.87, 8.96, 23.45], [-0.84, 6.37, 22.15], [0.9, 3.57, 22.05], [2.56, 0.74, 22.08], [-2.75, 7.93, 20.62], [-0.91, 4.74, 20.04], [4.41, 1.35, 20.14]], "largest_force_eV_per_A": 0.033}, "run_times": ["structure search with the learned potential PET-MAD and D3 (150 atoms): 243 s on 16 vCPUs (AMD EPYC).", "r²SCAN+rVV10 relaxation of a slab in our DFT code, 3 runs (54 to 150 atoms): 84 to 645 s each on 16 vCPUs (AMD EPYC, Intel Xeon).", "r²SCAN+rVV10 single point of a slab in our DFT code (150 atoms): 223 s on 60 vCPUs (AMD EPYC).", "r²SCAN+rVV10 single point of a slab in our DFT code, 2 runs (54 to 96 atoms): 60 to 167 s each on 16 vCPUs (AMD EPYC)."]}